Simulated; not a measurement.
{"formula": "SrMg2P2", "space_group": "P-3m1", "property": "spin–orbit splittings at the band edges", "method": {"name": "r²SCAN with spin–orbit coupling", "program": "dft", "known_error": "In our tests on 11 semiconductors with no atom heavier than tellurium, r²SCAN's split-off energies were typically 5% under the measured ones (in Carrier and Wei, arXiv:cond-mat/0403409), while its gaps are usually too narrow, and its spin splittings have had only one test against measurement (Sakano et al., arXiv:1205.3005)."}, "notes": ["The bands, and so the gap, were made self-consistent with spin–orbit coupling, with no atom moved.", "The crystal has an inversion, which with time reversal keeps every level twofold, so no band's spins are split.", "The remaining notes are on the crystal's structure and ground state.", "The gap in r²SCAN is typically 20 to 30% too narrow, by our tests."], "values": {"r²SCAN_gap_without_the_coupling_eV": 1.81, "r²SCAN_gap_with_the_coupling_eV": 1.79, "valence_top_at": "Γ", "conduction_bottom_at": "M", "valence_split_off_energy_eV": 0.062, "valence_spin_splitting_meV": 0, "valence_spin_splitting_coefficient_α_eV_Å": 0, "conduction_spin_splitting_meV": 0, "conduction_spin_splitting_coefficient_α_eV_Å": 0}, "structure": {"cell": {"a": 4.298, "c": 7.257}, "sites": [["Sr", "1a", 0, 0, 0], ["Mg", "2d", "1/3", "2/3", 0.3713], ["P", "2d", "1/3", "2/3", 0.7344]], "relaxed_in": "r²SCAN", "starting_structure": "a calculated one, made by putting other elements into a structure from the Materials Project or the Crystallography Open Database and relaxing it with the learned potential PET-OMat"}, "ground_state": {"method": "r²SCAN", "program": "dft", "energy_above_hull_meV_per_atom": 0, "magnetic_order": "none"}, "notes_on_the_results": {"notes": ["Without the coupling, the valence edge at Γ has three levels within 9.7 meV. With it, the second pair of levels there lies 4.0 meV lower than the first, and the third 65 meV lower. That fits one threefold level which the crystal field has split, with a split-off energy of 62 meV, though the levels' orbitals weren't examined.", "Without the coupling, the conduction edge isn't a threefold level that lies clear of the other bands, so it gets no split-off energy."]}, "run_times": {"this_property": ["r²SCAN+SOC single point with band energies (5 atoms, 108 k-points, with a search for the band edges over many further k-points): 5 s on 16 vCPUs (AMD EPYC)."]}}